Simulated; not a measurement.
{"formula": "Li2Pd3O4", "space_group": "Immm", "property": "effective masses", "method": {"name": "r²SCAN without spin–orbit coupling or phonons, as the bare bands' conductivity masses, averaged over each edge's carriers at 300 K", "program": "The DFT code and BoltzTraP2 26.3.1"}, "notes": ["A carrier's mass is the harmonic mean over directions.", "The distance to the next band is the least at one k-point, among the states within 0.1 eV of the edge.", "Coordinates of k are in the reciprocal axes of the conventional cell."], "caution": "Some of these results are doubtful; see the notes after them.", "values": {"electron_mass_mₑ": 1.6, "electron_masses_by_direction_mₑ": {"along b": 0.83, "along a": 2.1, "along c": 6.2}, "electron_density_of_states_mass_mₑ": 5.8, "effective_density_of_conduction_states_at_300_K_per_cm3": 3.5e+20, "conduction_bottom_at": "near k = (0.35, 0, 0)", "distance_to_the_next_conduction_band_eV": 0.25, "hole_mass_mₑ": 0.72, "hole_masses_by_direction_mₑ": {"along a": 0.27, "along b": 2.5, "along c": 9.4}, "hole_density_of_states_mass_mₑ": 2.3, "effective_density_of_valence_states_at_300_K_per_cm3": 9e+19, "valence_top_at": "zone-boundary point k = (0.5, 0, 0.5)", "distance_to_the_next_valence_band_eV": 0.73}, "structure": {"cell": {"a": 2.949, "b": 5.404, "c": 12.522}, "sites": [["Li", "4i", 0, 0, 0.1879], ["Pd", "2b", 0, 0.5, 0.5], ["Pd", "4j", 0.5, 0, 0.3833], ["O", "8l", 0, 0.2573, 0.3747]], "relaxed_in": "r²SCAN", "starting_structure": "a calculated one from the Open Quantum Materials Database"}, "ground_state": {"method": "r²SCAN", "program": "dft", "energy_above_hull_meV_per_atom": 63, "magnetic_order": "none"}, "notes_on_the_results": {"notes": ["HSE06 puts the conduction bottom at zone-boundary point k = (0, 0.5, 0.5), so the electrons' masses may differ from these.", "The gap of these bands, 0.58 eV, is well under HSE06's with spin–orbit coupling, 1.86, so a light band's mass is probably too light.", "The remaining notes are on the crystal's structure and ground state.", "In our tests on compounds of Rh, Ir, Pd, Pt or Au with oxygen or a halogen, so narrow a gap in r²SCAN was typically 45 to 65% narrower than HSE06's, which may itself be too wide."], "on_the_method": {"known_error": "These bands' gap is far from HSE06's, which our tests don't cover, and a light band's mass can then be off by a factor of two or more."}}, "run_times": {"this_property": ["r²SCAN single point with band energies, 2 runs (9 atoms, 240 k-points): 7 s (bands at 1 k-point) and 13 s (bands at 100 k-points) on 4 vCPUs (Intel Xeon).", "r²SCAN single point with band energies, 4 runs (9 atoms, 240 k-points): from 3 s (bands at 294 k-points) to 9 s (bands at 320 k-points) on 16 vCPUs, summing to 24 s.", "BoltzTraP2, band interpolation and Boltzmann transport (9 atoms, 3 bands, 611 irreducible k-points): 6 s on 4 vCPUs (AMD EPYC).", "Together these used 8.1 vCPU-minutes."]}}